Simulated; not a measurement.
{"formula": "C15H16N2", "space_group": "P-1", "property": "spin–orbit splittings at the band edges", "method": {"name": "r²SCAN with spin–orbit coupling", "program": "dft", "known_error": "In our tests on 11 semiconductors with no atom heavier than tellurium, r²SCAN's split-off energies were typically 5% under the measured ones (in Carrier and Wei, arXiv:cond-mat/0403409), while its gaps are usually too narrow, and its spin splittings have had only one test against measurement (Sakano et al., arXiv:1205.3005)."}, "notes": ["The bands, and so the gap, were made self-consistent with spin–orbit coupling, with no atom moved.", "The crystal has an inversion, which with time reversal keeps every level twofold, so no band's spins are split.", "Coordinates of k are in the reciprocal axes of the conventional cell.", "The remaining notes are on the crystal's structure and ground state.", "In a crystal of molecules, the gap in r²SCAN+rVV10 was typically 35 to 45% narrower than by G₀W₀ in our tests."], "values": {"r²SCAN_gap_without_the_coupling_eV": 3.01, "r²SCAN_gap_with_the_coupling_eV": 3.01, "valence_top_at": "zone-boundary point k = (0, 0, 0.5)", "conduction_bottom_at": "zone-boundary point k = (0.5, 0.5, 0.5)", "valence_spin_splitting_meV": 0, "valence_spin_splitting_coefficient_α_eV_Å": 0, "conduction_spin_splitting_meV": 0, "conduction_spin_splitting_coefficient_α_eV_Å": 0}, "structure": {"cell": {"a": 5.883, "b": 9.888, "c": 10.137, "alpha": 86.43, "beta": 83.13, "gamma": 83.77}, "sites": [["C", "2i", 0.0094, 0.0685, 0.2874], ["C", "2i", 0.0594, 0.2009, 0.9119], ["C", "2i", 0.0859, 0.2487, 0.4712], ["C", "2i", 0.1043, 0.4287, 0.8146], ["C", "2i", 0.1234, 0.808, 0.5141], ["C", "2i", 0.1262, 0.5343, 0.1407], ["C", "2i", 0.1568, 0.8997, 0.6072], ["C", "2i", 0.1739, 0.7627, 0.0479], ["C", "2i", 0.1947, 0.2951, 0.8438], ["C", "2i", 0.2165, 0.1271, 0.2725], ["C", "2i", 0.2477, 0.5285, 0.7355], ["C", "2i", 0.2552, 0.217, 0.3669], ["C", "2i", 0.2639, 0.6279, 0.0738], ["C", "2i", 0.3052, 0.7714, 0.402], ["C", "2i", 0.4605, 0.8283, 0.8906], ["H", "2i", 0.0199, 1.0033, 0.7836], ["H", "2i", 0.1337, 0.0982, 0.9355], ["H", "2i", 0.1189, 0.3172, 0.5447], ["H", "2i", 0.1983, 0.43, 0.1599], ["H", "2i", 0.2451, 0.52, 0.6284], ["H", "2i", 0.2296, 0.7613, 0.3103], ["H", "2i", 0.1814, 0.6331, 0.7574], ["H", "2i", 0.3148, 0.9488, 0.5964], ["H", "2i", 0.4036, 0.6735, 0.4238], ["H", "2i", 0.3749, 0.264, 0.8131], ["H", "2i", 0.3534, 0.0102, 0.1111], ["H", "2i", 0.4181, 0.26, 0.3613], ["H", "2i", 0.4276, 0.5105, 0.7549], ["H", "2i", 0.4275, 0.8479, 0.384], ["H", "2i", 0.4454, 0.5987, 0.045], ["H", "2i", 0.4636, 0.731, 0.8448], ["N", "2i", 0.3117, 0.8628, 0.9901], ["N", "2i", 0.3795, 0.0913, 0.1645]], "relaxed_in": "r²SCAN+rVV10", "starting_structure": "a measured one from the Crystallography Open Database"}, "ground_state": {"method": "r²SCAN+rVV10", "program": "dft", "energy_above_hull_meV_per_atom": 139, "magnetic_order": "none"}, "notes_on_the_results": {"notes": ["Without the coupling, neither edge is a threefold level that lies clear of the other bands, so no split-off energy is given.", "The remaining notes are on the crystal's structure and ground state.", "Its volume ends 9% smaller than in the measured structure from which it began. The calculation leaves out thermal and zero-point expansion."]}, "run_times": {"this_property": ["r²SCAN single point, 2 runs (66 atoms): 6 s (16 k-points) and 13 s (72 k-points) on 16 vCPUs (AMD EPYC).", "r²SCAN single point with band energies, 3 runs (66 atoms, 16 k-points): from 14 s (bands at 44 k-points) to 23 s (bands at 30 k-points) on 16 vCPUs, summing to 53 s.", "r²SCAN+SOC single point with band energies (66 atoms, 16 k-points, with a search for the band edges over many further k-points): 19 s on 16 vCPUs (AMD EPYC).", "Together these used 24 vCPU-minutes."]}}